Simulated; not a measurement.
{"formula": "Sr4Al6O12Se", "space_group": "I-43m", "property": "infrared spectrum", "method": {"name": "r²SCAN, from the harmonic vibrations at Γ and the Born charges", "program": "dft", "known_error": "In our tests of r²SCAN on 200 measured infrared and Raman lines of 41 crystals, half of the frequencies were within 1.6% and nine in ten within 7%, soft ones worst, but no intensity was compared with a measurement."}, "notes": ["By symmetry, the optical modes are 3A1 + 5E, seen in Raman spectra alone; 10T2, seen in both Raman and infrared spectra; and 2A2 + 7T1, seen in neither.", "Only a few kinds of bond are examined in naming a mode's motion, so it may also stretch others.", "The lines are at their harmonic, transverse frequencies. Stability away from Γ wasn't calculated. Intensities are areas, averaged over directions and for a mole of the formula as it's written. A relative one has the largest as 100, and is null where symmetry forbids the line. Only the main shares of the kinetic energy are given.", "The remaining notes are on the crystal's structure and ground state.", "The gap in r²SCAN is typically 20 to 30% too narrow, by our tests."], "values": {"infrared_active_lines": 10, "strongest_line_cm-1": 863, "its_intensity_km_per_mol": 6649, "total_intensity_km_per_mol": 12688, "highest_polar_longitudinal_frequency_cm-1": 929, "lines": [{"frequency_cm-1": 50, "symmetry": "T1", "relative_intensity": null, "raman_active": false, "kinetic_energy": "Sr 56%, O 34%"}, {"frequency_cm-1": 68, "symmetry": "T2", "relative_intensity": 6, "raman_active": true, "kinetic_energy": "O 52%, Sr 35%"}, {"frequency_cm-1": 97, "symmetry": "A1", "relative_intensity": null, "raman_active": true, "kinetic_energy": "Sr 83%, O 17%"}, {"frequency_cm-1": 100, "symmetry": "T2", "relative_intensity": 0, "raman_active": true, "kinetic_energy": "Se 49%, O 21%, Sr 16%"}, {"frequency_cm-1": 120, "symmetry": "E", "relative_intensity": null, "raman_active": true, "kinetic_energy": "Sr 99%"}, {"frequency_cm-1": 134, "symmetry": "T2", "relative_intensity": 2, "raman_active": true, "kinetic_energy": "Sr 65%, Se 32%"}, {"frequency_cm-1": 175, "symmetry": "T1", "relative_intensity": null, "raman_active": false, "kinetic_energy": "O 58%, Sr 28%"}, {"frequency_cm-1": 187, "symmetry": "T2", "relative_intensity": 9, "raman_active": true, "kinetic_energy": "O 48%, Sr 35%, Al 17%"}, {"frequency_cm-1": 194, "symmetry": "A2", "relative_intensity": null, "raman_active": false, "kinetic_energy": "Al 75%, O 25%"}, {"frequency_cm-1": 212, "symmetry": "A1", "relative_intensity": null, "raman_active": true, "kinetic_energy": "O 84%, Sr 16%"}, {"frequency_cm-1": 248, "symmetry": "T1", "relative_intensity": null, "raman_active": false, "kinetic_energy": "O 58%, Al 29%"}, {"frequency_cm-1": 288, "symmetry": "T2", "relative_intensity": 0, "raman_active": true, "kinetic_energy": "O 94%"}, {"frequency_cm-1": 291, "symmetry": "E", "relative_intensity": null, "raman_active": true, "kinetic_energy": "O 89%"}, {"frequency_cm-1": 389, "symmetry": "T1", "relative_intensity": null, "raman_active": false, "kinetic_energy": "O 50%, Al 47%"}, {"frequency_cm-1": 392, "symmetry": "T2", "relative_intensity": 39, "raman_active": true, "kinetic_energy": "O 57%, Al 43%"}, {"frequency_cm-1": 403, "symmetry": "T2", "relative_intensity": 4, "raman_active": true, "kinetic_energy": "O 78%, Al 20%"}, {"frequency_cm-1": 423, "symmetry": "A1", "relative_intensity": null, "raman_active": true, "kinetic_energy": "O 99%"}, {"frequency_cm-1": 445, "symmetry": "E", "relative_intensity": null, "raman_active": true, "kinetic_energy": "O 88%"}, {"frequency_cm-1": 511, "symmetry": "E", "relative_intensity": null, "raman_active": true, "kinetic_energy": "Al 67%, O 33%"}, {"frequency_cm-1": 518, "symmetry": "T1", "relative_intensity": null, "raman_active": false, "kinetic_energy": "Al 54%, O 46%"}, {"frequency_cm-1": 629, "symmetry": "T2", "relative_intensity": 19, "raman_active": true, "kinetic_energy": "Al 76%, O 24%", "motion": "stretches Al–O"}, {"frequency_cm-1": 681, "symmetry": "T2", "relative_intensity": 11, "raman_active": true, "kinetic_energy": "Al 75%, O 25%", "motion": "stretches Al–O"}, {"frequency_cm-1": 827, "symmetry": "A2", "relative_intensity": null, "raman_active": false, "kinetic_energy": "O 75%, Al 25%", "motion": "stretches Al–O"}, {"frequency_cm-1": 863, "symmetry": "T2", "relative_intensity": 100, "raman_active": true, "kinetic_energy": "O 75%, Al 25%", "motion": "stretches Al–O"}, {"frequency_cm-1": 891, "symmetry": "T1", "relative_intensity": null, "raman_active": false, "kinetic_energy": "O 74%, Al 26%", "motion": "stretches Al–O"}, {"frequency_cm-1": 913, "symmetry": "E", "relative_intensity": null, "raman_active": true, "kinetic_energy": "O 89%", "motion": "stretches Al–O"}, {"frequency_cm-1": 937, "symmetry": "T1", "relative_intensity": null, "raman_active": false, "kinetic_energy": "O 80%, Al 20%", "motion": "stretches Al–O"}]}, "structure": {"cell": {"a": 9.319}, "sites": [["Sr", "8c", 0.1921, 0.1921, 0.1921], ["Al", "12d", 0.25, 0.5, 0], ["O", "24g", 0.1537, 0.1537, 0.453], ["Se", "2a", 0, 0, 0]], "relaxed_in": "r²SCAN", "starting_structure": "a calculated one from the Materials Project"}, "ground_state": {"method": "r²SCAN", "program": "dft", "energy_above_hull_meV_per_atom": 2, "magnetic_order": "none"}, "notes_on_the_results": {"notes": ["The Born charges, as means over directions and each element's atoms, are 2.27 for Sr, 2.49 for Al, −1.85 for O and −1.87 for Se. A line's dipole needn't follow from the mean Born charges, since their principal values run from −2.34 to −1.35 for O. A flat surface's strongest phonon polariton, at which the permittivity is −1, lies at 910 cm⁻¹."]}, "run_times": {"this_property": ["r²SCAN DFPT Γ-point phonons, permittivity and Born charges with their ground state (23 atoms, 3×3×3 k-mesh, further k-points of its own for the field's response): 6 s on one H100 GPU."]}}